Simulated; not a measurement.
{"formula": "ZnV2O6", "space_group": "C2/m", "property": "electronic permittivity and Born charges", "method": {"name": "HSE06 perturbation theory, with the ions held, on the structure from r²SCAN", "program": "dft", "known_error": "In our tests of HSE06 on 19 crystals without moments, the electronic permittivity was typically 2% from the measured one, and at worst 35% too low."}, "notes": ["The indices and the reflectance, at normal incidence, hold well below the gap and above the vibrations, and the polarisability is by Clausius and Mossotti's relation. A single permittivity is a mean over directions, and the single index and the reflectance follow from the mean electronic permittivity. The principal indices are listed lowest first, and the birefringence is their spread.", "Tensors have x along a and y in the plane of a and b, and a Born tensor is that of the atom at its site's listed position, with a row for each direction of the field. An element's sites are numbered in the structure's order.", "The structure's stability wasn't tested in HSE06.", "The remaining notes are on the crystal's structure and ground state.", "A measured crystal that otherwise matches it is reported with a distortion to a lower symmetry, which the calculated one lacks.", "In our tests on thirteen oxides of pentavalent V, the gap in r²SCAN was from 13% narrower than the measured one to 30% wider, and more often wider."], "structure": {"cell": {"a": 9.264, "b": 3.478, "c": 6.633, "beta": 110.33}, "sites": [["Zn", "2a", 0, 0, 0], ["V", "4i", 0.1959, 0, 0.6607], ["O", "4i", 0.0379, 0, 0.7276], ["O", "4i", 0.3058, 0, 0.4324], ["O", "4i", 0.3458, 0, 0.8887]], "relaxed_in": "r²SCAN", "starting_structure": "a calculated one from the Alexandria database"}, "values": {"electronic_permittivity": 4.79, "refractive_index": 2.19, "principal_refractive_indices": [2.06, 2.22, 2.28], "birefringence": 0.219, "reflectance_below_the_gap": 0.139, "electronic_polarisability_Å3_per_formula_unit": 13.4, "electronic_permittivity_tensor": [[4.93, 0, -0.01], [0, 5.2, 0], [-0.01, 0, 4.25]], "born_charges_e": [{"site": "Zn", "mean": 2.83, "tensor": [[3.16, 0, -0.89], [0, 2.39, 0], [0.55, 0, 2.94]]}, {"site": "V", "mean": 5.08, "tensor": [[5.12, 0, 0.7], [0, 6.36, 0], [-0.17, 0, 3.77]]}, {"site": "O1", "mean": -1.93, "tensor": [[-3.53, 0, 0.59], [0, -0.94, 0], [0.5, 0, -1.33]]}, {"site": "O2", "mean": -2.68, "tensor": [[-1.28, 0, 0.47], [0, -5.33, 0], [0.69, 0, -1.43]]}, {"site": "O3", "mean": -1.88, "tensor": [[-1.9, 0, -1.31], [0, -1.28, 0], [-1.31, 0, -2.48]]}]}, "ground_state": {"method": "r²SCAN", "program": "dft", "energy_above_hull_meV_per_atom": 5, "magnetic_order": "none"}, "run_times": {"this_property": ["HSE06 single point (9 atoms, 50 k-points): 10 s on 16 vCPUs (Intel Xeon).", "HSE06 DFPT permittivity and Born charges with their ground state (9 atoms, 50 k-points, further k-points of its own for the field's response): 51 s on 16 vCPUs (Intel Xeon).", "Together these used 16 vCPU-minutes."]}}